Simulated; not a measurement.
{"formula": "MgCr4S8", "space_group": "F-43m", "property": "electric field gradients and quadrupole couplings", "method": {"name": "r²SCAN", "program": "dft", "known_error": "In our tests on 74 crystals, none a known magnet or with a U, 83 quadrupole couplings lay typically 10% from the measured ones, but small ones can be far off, and in four salts with nearly degenerate d orbitals Fe's Mössbauer splittings were mostly 1.6 to 3 times too large."}, "notes": ["The gradients are for atoms at rest. Vzz is the tensor's principal value of largest size. A coupling is the size of eQVzz/h, for the isotope's tabulated quadrupole moment Q (Stone, IAEA, INDC(NDS)-0833, 2021). A site's number counts its element's sites in the structure's order.", "The gradients are those of the magnetic state, whose order, uneven filling of the orbitals or slight distortion can give a site a gradient or an asymmetry that the structure's symmetry forbids. Where it makes a site's atoms differ, the largest is given. An NQR line leaves out the hyperfine field of that order, which would split it.", "The remaining notes are on the crystal's structure and ground state.", "Without a U, r²SCAN can turn an insulating sulfide or selenide with moments into a metal, as r²SCAN did GaV₄S₈ in our tests, though most such metals had no gap in HSE06 either.", "r²SCAN can give a metal moments that are too large, or that the real one lacks, and can choose the wrong order."], "caution": "Some of these results are doubtful; see the notes after them.", "structure": {"cell": {"a": 9.926}, "sites": [["Mg", "4a", 0, 0, 0], ["Cr", "16e", 0.3817, 0.3817, 0.3817], ["S", "16e", 0.1383, 0.1383, 0.1383], ["S", "16e", 0.6197, 0.6197, 0.6197]], "relaxed_in": "r²SCAN", "starting_structure": "a calculated one from the Materials Project"}, "values": {"sites": {"Mg": {"Vzz_1e21_V_per_m2": 0.0}, "Cr": {"Vzz_1e21_V_per_m2": 0.38, "asymmetry": 0.0, "isotope": "53Cr", "quadrupole_coupling_size_MHz": 1.39, "highest_NQR_line_MHz": 0.693}, "S1": {"Vzz_1e21_V_per_m2": -3.17, "asymmetry": 0.0, "Vzz_axis": "along ⟨111⟩ (towards a neighbouring Mg)", "isotope": "33S", "quadrupole_coupling_size_MHz": 5.31, "highest_NQR_line_MHz": 2.66}, "S2": {"Vzz_1e21_V_per_m2": -4.25, "asymmetry": 0.0, "Vzz_axis": "along ⟨111⟩", "isotope": "33S", "quadrupole_coupling_size_MHz": 7.13, "highest_NQR_line_MHz": 3.56}}}, "ground_state": {"method": "r²SCAN", "program": "dft", "energy_above_hull_meV_per_atom": 81, "magnetic_order": "ferromagnetic"}, "notes_on_the_results": {"notes": ["By Löwdin's projections, S1's p orbital along the axis of Vzz holds 1.68 electrons, and the two across it 1.58 each on average; S2's p orbital along the axis of Vzz holds 1.59 electrons, and the two across it 1.48 each on average. These counts move charge from anions to cations, so they compare only between sites with like neighbours, and to about 0.03 electron. In our tests an imbalance of under 0.2 electron followed the gradient poorly.", "At Cr, a coarser mesh of k-points may change the gradient by up to a quarter, or by 0.04 × 10²¹ V/m² where it is small.", "The remaining notes are on the crystal's structure and ground state.", "The Cr ions lie on a symmetry axis and, by a rough count from the net moment, may have their d level partly filled, and no run started from a Jahn–Teller distortion that alternates from ion to ion. So r²SCAN could have missed a gap that needs such a distortion, or an order of the orbitals or charges."]}, "run_times": {"this_property": ["r²SCAN single point with electric field gradients (13 atoms, 9×9×9 k-mesh, spin-polarised): 42 s on 16 vCPUs (Intel Xeon).", "r²SCAN single point with electric field gradients (13 atoms, 7×7×7 k-mesh, spin-polarised): 80 s on 4 vCPUs (Intel Xeon).", "r²SCAN single point (13 atoms, 7×7×7 k-mesh, spin-polarised): 1.8 min on 4 vCPUs (Intel Xeon).", "Together these used 24 vCPU-minutes."]}}